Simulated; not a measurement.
{"formula": "NbMn2", "space_group": "P6_3/mmc", "property": "relaxed structure and ground state", "method": {"name": "optB88-vdW", "program": "VASP 6.6.1", "in_general": "The crystal is relaxed with density functional theory in VASP, a plane-wave PAW code, using optB88-vdW, a nonlocal van der Waals functional, with spin. DFT starts from a learned potential's guess (PET-MAD or PET-OMat) where that lies near the starting structure, and from the starting structure too where the guess goes far. A few collinear magnetic orders are tried wherever a moment survives, and the relaxation keeps the starting symmetry unless such an order lowers it. All this is at 0 K, for perfectly ordered crystals, without zero-point energy, spin–orbit coupling or a Hubbard U. VASP gives the energies, forces and stresses, and our own optimiser moves the atoms and the cell, with the stress corrected for the finite cutoff.", "caveats": ["This functional's exchange is a GGA's, which makes a magnetic insulator's gap far too narrow, or closes it. In our test rev-vdW-DF2 gave NiCl₂ 1.0 eV, where HSE06 gave 4.2."]}, "notes": ["This functional's exchange is a GGA's, which makes a magnetic insulator's gap far too narrow, or closes it. In our test rev-vdW-DF2 gave NiCl₂ 1.0 eV, where HSE06 gave 4.2."], "values": {"volume_Å3_per_atom": 13.14, "density_g_per_cm3": 8.54, "formation_energy_eV_per_atom": -0.176, "band_gap_eV": 0.0, "magnetic_order": "antiferromagnetic", "net_spin_moment_μB_per_formula_unit": 0.0, "largest_atomic_spin_moment_μB": 0.83}, "structure": {"cell": {"a": 4.799, "c": 7.906}, "sites": [["Nb", "4f", "1/3", "2/3", 0.0631], ["Mn", "2a", 0, 0, 0], ["Mn", "6h", 0.8283, 0.6566, 0.25]], "relaxed_in": "optB88-vdW", "starting_structure": "a calculated one from the Materials Project", "before_relaxation": {"space_group": "P6_3/mmc", "cell": {"a": 5.088, "c": 7.937}, "sites": [["Nb", "4f", "1/3", "2/3", 0.0601], ["Mn", "2a", 0, 0, 0], ["Mn", "6h", 0.8302, 0.6604, 0.25]]}}, "notes_on_the_results": {"notes": ["Relaxed NbMn₂: space group P6_3/mmc, 12 atoms in the primitive cell, 13.14 Å³ per atom, 8.54 g/cm³", "Neighbours: Nb has 12 Mn at 2.82 Å and 4 Nb (3 at 2.94 and 1 at 2.96 Å). Mn1 has 6 Mn at 2.44 Å and 6 Nb at 2.82 Å [icosahedron]. Mn2 has 6 Mn (2 at 2.33, 2 at 2.44 and 2 at 2.47 Å) and 6 Nb at 2.82 Å [icosahedron].", "Formation energy: −0.176 eV per atom, from bcc Nb (space group Im-3m) and antiferromagnetic γ-Mn (space group I4/mmm, not its usual form).", "Magnetism: antiferromagnetic, with no net moment. Spins are opposed in 2/3 of the Mn2–Mn2 pairs at 2.33 Å and in none of the Mn1–Mn2 pairs at 2.44 Å. The moments within atomic spheres, whose radii are about 0.4 of each atom's shortest bond and so grow with it, are Mn1 ±0.83; Mn2 ±0.63 and ±0.43 μB. DFT often gives a metal weak moments that the real one lacks, so these may not be real.", "This is the lowest state found from 34 collinear starts (one more did not converge). On the structure relaxed from parallel spins, rougher runs with fewer k-points give the states these energies in meV per Mn, by the share of Mn2–Mn2 pairs that are opposed: this order (2/3 at 2.33 Å, 2/3 at 4.15 Å and none at 4.19 Å), −3.1; no moments, 0. With each relaxed and with the full k-points, this state lies 5.0 meV per Mn below the state without moments.", "This order strains the crystal by up to 0.3% and shifts atoms by up to 0.02 Å, which is averaged out in the structure above.", "Band gap (optB88-vdW): none, so it is a metal. The density of states at the Fermi level, averaged over about 0.1 eV, is 1.29 per eV per atom."]}, "run_times": {"this_calculation": ["VASP, optB88-vdW single point, 34 runs (12 atoms): from 2.3 min (196 k-points, light settings) to 47 min (196 k-points, spin-polarised, light settings) on 16 vCPUs, summing to 5.9 h.", "VASP, optB88-vdW single point, 7 runs (24 atoms, spin-polarised): from 22 min (96 k-points, light settings) to 61 min (250 k-points) on 32 vCPUs, summing to 4.1 h.", "The learned potential PET-OMat, finite-difference Hessian to precondition DFT's relaxation, 10 runs: from 8 s (12 atoms) to 14 s (24 atoms) on 4 vCPUs, summing to 1.8 min.", "VASP, optB88-vdW relaxation, 8 runs (12 atoms): from 7.0 min (405 k-points, 3 steps) to 53 min (144 k-points, spin-polarised, 8 steps) on 16 vCPUs, summing to 3.4 h.", "VASP, optB88-vdW relaxation, 3 runs (24 atoms, spin-polarised): from 55 min (60 k-points, 5 steps) to 2.9 h (160 k-points, 9 steps) on 32 vCPUs, summing to 5.7 h.", "VASP, optB88-vdW single point, with its SCF unconverged, 2 runs (24 atoms, 96 k-points, spin-polarised, light settings): 2.0 to 2.3 h each on 32 vCPUs (AMD EPYC).", "VASP, check of an input that wasn't run, unfinished: 1 s on 32 vCPUs (AMD EPYC).", "VASP, optB88-vdW single point with band energies (24 atoms, 160 k-points, bands at 102 k-points, spin-polarised): 74 min on 32 vCPUs (AMD EPYC).", "Together these used 638 vCPU-hours."]}}